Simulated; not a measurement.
{"formula": "Cs5Hg19", "space_group": "I4/m", "property": "electric field gradients and quadrupole couplings", "method": {"name": "r²SCAN", "program": "dft", "known_error": "These runs use's own PAW data, which differ from the ground state's."}, "notes": ["The gradients are for atoms at rest. Vzz is the tensor's principal value of largest size. A coupling is the size of eQVzz/h, for the isotope's tabulated quadrupole moment Q (Stone, IAEA, INDC(NDS)-0833, 2021). A site's number counts its element's sites in the structure's order.", "Spin–orbit coupling is left out, which can move the gradients at and beside Hg. In our tests it moved some heavy elements' by next to nothing, and Bi's in Bi₂Se₃ by over half."], "caution": "Some of these results are doubtful; see the notes after them.", "values": {"sites": {"Cs1": {"Vzz_1e21_V_per_m2": -1.5, "asymmetry": 0.0, "isotope": "133Cs", "quadrupole_coupling_size_MHz": 0.124, "highest_NQR_line_MHz": 0.027}, "Cs2": {"Vzz_1e21_V_per_m2": -1.94, "asymmetry": 0.86, "isotope": "133Cs", "quadrupole_coupling_size_MHz": 0.161, "highest_NQR_line_MHz": 0.032}, "Hg1": {"Vzz_1e21_V_per_m2": -5.54, "asymmetry": 0.0, "Vzz_axis": "along c", "isotope": "201Hg", "quadrupole_coupling_size_MHz": 51.8, "highest_NQR_line_MHz": 25.9}, "Hg2": {"Vzz_1e21_V_per_m2": 18.5, "asymmetry": 0.0, "Vzz_axis": "along c", "isotope": "201Hg", "quadrupole_coupling_size_MHz": 173, "highest_NQR_line_MHz": 86.7}, "Hg3": {"Vzz_1e21_V_per_m2": 13.9, "asymmetry": 0.44, "Vzz_axis": "along c", "isotope": "201Hg", "quadrupole_coupling_size_MHz": 130, "highest_NQR_line_MHz": 67.0}, "Hg4": {"Vzz_1e21_V_per_m2": 6.1, "asymmetry": 0.75, "Vzz_axis": "at 62° to its shortest bond (to Hg)", "isotope": "201Hg", "quadrupole_coupling_size_MHz": 57.1, "highest_NQR_line_MHz": 31.1}}}, "structure": {"cell": {"a": 12.091, "c": 10.982}, "sites": [["Cs", "2a", 0, 0, 0], ["Cs", "8h", 0.1759, 0.381, 0], ["Hg", "2b", 0, 0, 0.5], ["Hg", "4d", 0, 0.5, 0.25], ["Hg", "16i", 0.0811, 0.1723, 0.2812], ["Hg", "16i", 0.1134, 0.7025, 0.1403]], "relaxed_in": "r²SCAN", "starting_structure": "a measured one from the Crystallography Open Database"}, "ground_state": {"method": "r²SCAN", "program": "dft", "energy_above_hull_meV_per_atom": 0, "magnetic_order": "none"}, "notes_on_the_results": {"notes": ["At Hg4, a coarser mesh of k-points changes the gradient by 6%.", "At Cs1 and Cs2, a coarser mesh of k-points may change the gradient by up to a quarter, or by 0.04 × 10²¹ V/m² where it is small.", "We haven't compared a gradient at Hg1, Hg2, Hg3 and Hg4 with measurement, so the known error doesn't cover it.", "Where the asymmetry is near 1, Vzz's sign and axis say little.", "The remaining notes are on the crystal's structure and ground state.", "Its volume ends 7% larger than in the measured structure from which it began, which is beyond the usual error."]}, "run_times": {"this_property": ["r²SCAN single point with electric field gradients (24 atoms, 256 k-points): 71 s on 16 vCPUs (Intel Xeon).", "r²SCAN single point with electric field gradients on a coarser k-mesh as a check (24 atoms, 108 k-points): 3.3 min on 4 vCPUs (Intel Xeon).", "Together these used 32 vCPU-minutes."]}}